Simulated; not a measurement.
{"formula": "Te", "space_group": "P3_121", "property": "relaxed structure and ground state", "method": {"name": "revPBE+D3", "program": "dft", "in_general": "The crystal is relaxed with density functional theory in a plane-wave PAW code, using revPBE+D3, with spin. That is revPBE, a GGA functional, with the D3(BJ) correction for dispersion forces. DFT starts from a learned potential's guess (PET-MAD or PET-OMat) where that lies near the starting structure, and from the starting structure too where the guess goes far. A few collinear magnetic orders are tried wherever a moment survives, and the relaxation keeps the starting symmetry unless such an order lowers it. All this is at 0 K, for perfectly ordered crystals, without zero-point energy, spin–orbit coupling or a Hubbard U."}, "values": {"volume_Å3_per_atom": 30.95, "density_g_per_cm3": 6.85, "formation_energy_eV_per_atom": 0.0, "band_gap_eV": 0.0, "magnetic_order": "none"}, "structure": {"cell": {"a": 4.237, "c": 5.972}, "sites": [["Te", "3a", 0.2919, 0, "1/3"]], "relaxed_in": "revPBE+D3", "starting_structure": "a measured one from the Crystallography Open Database", "before_relaxation": {"space_group": "P3_121", "cell": {"a": 4.457, "c": 5.929}, "sites": [["Te", "3a", 0.2633, 0, "1/3"]]}}, "measured": ["Measured at an unlisted temperature: a = 4.457 Å and c = 5.929 Å (Cherin and Unger, Acta Crystallographica 23, 670, 1967; COD 2310839). The relaxed volume is 9.0% smaller. In the measured cell, the relaxed fractional coordinates put every atom within 0.13 Å of its measured place."], "notes_on_the_results": {"notes": ["Relaxed Te: space group P3_121, 3 atoms in the primitive cell, 30.95 Å³ per atom, 6.85 g/cm³", "Neighbours: Te has 6 Te (2 at 2.92 and 4 at 3.28 Å, the nearest two 101° apart).", "Formation energy: 0.000 eV per atom, from trigonal Te (space group P3_121).", "Magnetism: no moments survive from a start with parallel spins.", "Band gap (revPBE+D3): none, or under 0.05 eV, as the valence and conduction bands touch or nearly do. The density of states at the Fermi level, averaged over about 0.1 eV, is under 0.02 per eV per atom."]}, "run_times": {"this_calculation": ["revPBE+D3 single point (3 atoms, 100 k-points, spin-polarised): 4 s on 4 vCPUs (AMD EPYC).", "revPBE+D3 relaxation, 3 runs (3 atoms): from 4 s (240 k-points, 2 steps) to 7 s (525 k-points, 5 steps) on 4 vCPUs (AMD EPYC), summing to 17 s.", "revPBE+D3 single point with band energies, 4 runs (3 atoms, 288 k-points): from 5 s (bands at 3 k-points) to 23 s (bands at 888 k-points) on 4 vCPUs (Intel Xeon), summing to 42 s.", "s-dftd3, D3 dispersion energies at several volumes (3 atoms): 2 s on 4 vCPUs (AMD EPYC).", "Together these used 4.3 vCPU-minutes."]}}